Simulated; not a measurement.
{"formula": "MgGeSe2", "space_group": "P-3m1", "property": "band gap under pressure", "method": {"name": "r²SCAN, from cells of slightly less and more volume with the shape and atoms relaxed, at 0 K", "program": "dft", "known_error": "In our tests of r²SCAN on nine mostly stiff crystals without moments, the gap's dE/d ln V was on average 1.0 eV from the measured one and its dE/dP 7 meV per GPa, though a soft crystal's error per GPa can be many times that."}, "notes": ["The remaining notes are on the crystal's structure and ground state.", "The gap in r²SCAN is typically 20 to 30% too narrow, by our tests."], "caution": "Some of these results are doubtful; see the notes after them.", "structure": {"cell": {"a": 3.927, "c": 6.58}, "sites": [["Mg", "1a", 0, 0, 0], ["Ge", "1b", 0, 0, 0.5], ["Se", "2d", "1/3", "2/3", 0.238]], "relaxed_in": "r²SCAN", "starting_structure": "a calculated one from the Alexandria database"}, "values": {"gap_slope_with_pressure_meV_per_GPa": 4.0, "gap_slope_with_log_volume_eV": -0.25, "least_direct_gap_slope_with_log_volume_eV": -0.25, "hydrostatic_bulk_modulus_GPa": 63.4}, "ground_state": {"method": "r²SCAN", "program": "dft", "energy_above_hull_meV_per_atom": 142, "band_gap_eV": 1.13, "magnetic_order": "none"}, "notes_on_the_results": {"notes": ["With 2% less and more volume (steps of 0.02 in ln V), and the shape and atoms relaxed, the pressure changes by +1.32 and −1.22 GPa, which is a bulk modulus of 63.4 GPa. Each 1% of volume changes a by 0.35% and c by 0.30%.", "The r²SCAN gap changes by +4 meV when squeezed and by −6 meV when stretched, so dE/d ln V is −0.25 eV and dE/dP is 4.0 meV per GPa.", "The gap stays direct, so the least direct gap has nearly the same slope.", "A slope of under 1 eV in the volume is within the method's error, so even its sign is unsure."]}, "run_times": {"this_property": ["r²SCAN relaxation in a fixed cell, 5 runs (4 atoms, 450 k-points): from 8 s (1 step) to 14 s (3 steps) on 4 vCPUs (Intel Xeon), summing to 53 s.", "r²SCAN single point with band energies, 3 runs (4 atoms, 144 k-points, bands at 51 k-points): 6 s each on 4 vCPUs (Intel Xeon), summing to 18 s.", "Together these used 4.7 vCPU-minutes."]}}